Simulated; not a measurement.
{"series": "W through openings in graphene", "what_changes": "the opening", "about": "These values are gathered from the members' own records, and the series may have further members that aren't given here. A pair of members is compared in the methods that have both. The methods disagree on it if two put it in opposite orders, each by more than any stated margin, and it's otherwise too close to tell if one is within that margin. Signs are counted likewise. A percentage is null where the mean size is within the margin. Agreement between methods doesn't show that they're right.", "quantities": [{"quantity": "the barrier for one neutral atom to pass through, from where it lands on the upper face (0 where it falls into the opening; a low one can hide a deep trap, as it leaves out the energy to get away), in eV", "methods_and_checks": ["Plane-wave PAW DFT in our DFT code, on a neutral, free-standing sheet. r²SCAN+rVV10 (in TaS₂ and NbS₂, rev-vdW-DF2) relaxed the minima and paths, which the learned potential PET-MAD-S 1.6 proposed, and the other functionals are single points at its structures. The barriers are unchecked, as we found no measured one for a metal's passage through a known opening. Against related measurements, mostly on supported sheets or bulk crystals, r²SCAN+rVV10 missed two of our marks. Taking a top under the free atom's energy plus 0.3 eV as passable, it gave 4 of 5 reported outcomes (3 of them inferred with DFT's help), but not the only one that was blocked, Au at bilayer silica. For K on graphene it gave a binding 46% (0.46 eV) stronger, and a height just over 7% lower, than those on graphite, against marks of 25% and 7%. It met our marks on 6 bond lengths in graphene's holes (1.2% off on average; 4 are EXAFS fits of N-doped carbon powders) and on adatoms' sites and magnetism (5 of 6 right, but not Co's site). The search can miss a lower path or minimum. A second one, with other random starts and twice the effort, moved 5 of 58 random cases' barriers by over 0.1 eV: one down by 0.4 eV (53%), and four up by 8 to 14%. Another learned potential led DFT to a barrier over 0.1 eV lower in 2 of 27 (by 4 to 5%), and to such a deeper minimum in 1 of 28 (by 7% of its binding). Cells about twice as large moved 10 barriers by 0.05 eV on average (1.5% of their mean, but 45% of the smallest), and their binding energies by up to 7%, though the cases that depend most on the k-mesh weren't among them. In 4 cases VASP, on the same structures, differed by up to 0.02 eV in the barrier (at most 8%) and up to 0.13 eV in the binding energy (29% of that one)."], "members": [{"member": "a 21.8° tilt boundary of pentagons and heptagons", "note": "In r²SCAN+rVV10 the cell's moment is 4 μB at the upper landing and 1 at the top, so the barrier assumes that the spin changes freely on the way.", "r²SCAN+rVV10": 2.94, "HSE06+rVV10": 3.38, "rev-vdW-DF2": 2.43, "RPBE": 2.42}, {"member": "a Stone–Wales defect", "r²SCAN+rVV10": 3.03, "HSE06+rVV10": 3.12, "rev-vdW-DF2": 3.03, "RPBE": 3.06}, {"member": "no defect", "note": "In r²SCAN+rVV10 the cell's moment is 6 μB at the upper landing and 0 at the top, so the barrier assumes that the spin changes freely on the way.", "r²SCAN+rVV10": 5.72, "HSE06+rVV10": 6.17, "rev-vdW-DF2": 5.02, "RPBE": 5.22}, {"member": "a single C vacancy", "note": "In r²SCAN+rVV10 the opening holds the atom 7.8 eV more tightly than the perfect sheet does, so getting away costs more than passing.", "r²SCAN+rVV10": 4.21, "HSE06+rVV10": 4.35, "rev-vdW-DF2": 4.15, "RPBE": 4.13}, {"member": "a single C vacancy whose 3 rim atoms are replaced by N", "note": "A trap lies on the path, out of which the atom has to climb about 4.2 eV in r²SCAN+rVV10, more than the barrier from above. In r²SCAN+rVV10 the opening holds the atom 5.3 eV more tightly than the perfect sheet does, so getting away costs more than passing.", "r²SCAN+rVV10": 2.37, "HSE06+rVV10": 2.54, "rev-vdW-DF2": 2.22, "RPBE": 2.21}, {"member": "a divacancy", "note": "In r²SCAN+rVV10 the cell's moment is 0 μB at the upper landing and 2 at the top, so the barrier assumes that the spin changes freely on the way. In r²SCAN+rVV10 the opening holds the atom 7.9 eV more tightly than the perfect sheet does, so getting away costs more than passing.", "r²SCAN+rVV10": 1.5, "HSE06+rVV10": 1.37, "rev-vdW-DF2": 1.79, "RPBE": 1.73}, {"member": "a divacancy rebuilt as three pentagons and three heptagons", "note": "In r²SCAN+rVV10 the cell's moment is 0 μB at the upper landing and 2 at the top, so the barrier assumes that the spin changes freely on the way.", "r²SCAN+rVV10": 2.62, "HSE06+rVV10": 2.67, "rev-vdW-DF2": 2.72, "RPBE": 2.67}, {"member": "a divacancy whose 4 rim atoms are replaced by N", "note": "In r²SCAN+rVV10 the opening holds the atom 7.0 eV more tightly than the perfect sheet does, so getting away costs more than passing.", "r²SCAN+rVV10": 0.41, "HSE06+rVV10": 0.29, "rev-vdW-DF2": 0.56, "RPBE": 0.67}, {"member": "a divacancy whose 4 rim atoms are replaced by N and O in turn", "note": "A trap lies on the path, out of which the atom has to climb about 4.8 eV in r²SCAN+rVV10, more than the barrier from above. In r²SCAN+rVV10 the cell's moment is 2 μB at the upper landing and 0 at the top, so the barrier assumes that the spin changes freely on the way. In r²SCAN+rVV10 the opening holds the atom 5.1 eV more tightly than the perfect sheet does, so getting away costs more than passing.", "r²SCAN+rVV10": 2.32, "HSE06+rVV10": 2.34, "rev-vdW-DF2": 2.17, "RPBE": 2.58}, {"member": "a divacancy whose 4 rim atoms are replaced by O", "note": "From above the atom relaxes as far as it does from below, so no barrier was found on the way in. What holds it back is the depth of its minimum. Another drop stopped further out, at a height of 2.0 Å and 2.4 eV higher in r²SCAN+rVV10, and the hop in from there wasn't climbed. In r²SCAN+rVV10 the opening holds the atom 3.2 eV more tightly than the perfect sheet does, so getting away costs more than passing.", "r²SCAN+rVV10": 0.0}, {"member": "a divacancy whose 4 rim atoms each carry one H", "note": "A trap lies on the path, out of which the atom has to climb about 4.6 eV in r²SCAN+rVV10, more than the barrier from above. In r²SCAN+rVV10 the cell's moment is 4 μB at the upper landing and 2 at the top, so the barrier assumes that the spin changes freely on the way.", "r²SCAN+rVV10": 0.91, "HSE06+rVV10": 1.0, "rev-vdW-DF2": 0.68, "RPBE": 0.87}, {"member": "a trivacancy", "note": "In r²SCAN+rVV10 the opening holds the atom 9.2 eV more tightly than the perfect sheet does, so getting away costs more than passing. The finer k-mesh moved r²SCAN+rVV10's barrier from 0.16 to 0.22 eV, so it probably depends on the cell's size too.", "r²SCAN+rVV10": 0.22, "HSE06+rVV10": 0.24, "rev-vdW-DF2": 0.33, "RPBE": 0.36}, {"member": "a four-atom hole (one C and its three neighbours)", "note": "From above the atom relaxes as far as it does from below, so no barrier was found on the way in. What holds it back is the depth of its minimum. Another drop stopped further out, at a height of 1.8 Å and 4.2 eV higher in r²SCAN+rVV10, and the hop in from there wasn't climbed. In r²SCAN+rVV10 the opening holds the atom 6.0 eV more tightly than the perfect sheet does, so getting away costs more than passing.", "r²SCAN+rVV10": 0.0}, {"member": "a four-atom hole (one C and its three neighbours) whose 6 rim atoms each carry one H", "note": "A trap lies on the path, out of which the atom has to climb about 2.3 eV in r²SCAN+rVV10, more than the barrier from above. In r²SCAN+rVV10 the opening holds the atom 1.8 eV more tightly than the perfect sheet does, so getting away costs more than passing.", "r²SCAN+rVV10": 0.68, "HSE06+rVV10": 0.71, "rev-vdW-DF2": 0.71, "RPBE": 0.67}, {"member": "a six-atom hole (one ring)", "note": "From above the atom relaxes as far as it does from below, so no barrier was found on the way in. What holds it back is the depth of its minimum. In r²SCAN+rVV10 the opening holds the atom 8.2 eV more tightly than the perfect sheet does, so getting away costs more than passing.", "r²SCAN+rVV10": 0.0}, {"member": "a six-atom hole (one ring) whose 6 rim atoms are replaced by N", "note": "From above the atom relaxes as far as it does from below, so no barrier was found on the way in. What holds it back is the depth of its minimum. In r²SCAN+rVV10 the opening holds the atom 5.2 eV more tightly than the perfect sheet does, so getting away costs more than passing.", "r²SCAN+rVV10": 0.0}, {"member": "a six-atom hole (one ring) whose 6 rim atoms are replaced by O", "note": "In r²SCAN+rVV10 the cell's moment is 4 μB at the upper landing and 5 at the top, so the barrier assumes that the spin changes freely on the way.", "r²SCAN+rVV10": 0.99, "HSE06+rVV10": 1.15, "rev-vdW-DF2": 1.16, "RPBE": 1.32}, {"member": "a six-atom hole (one ring) whose 6 rim atoms each carry one F", "note": "A trap lies on the path, out of which the atom has to climb about 7.8 eV in r²SCAN+rVV10, more than the barrier from above. The highest hop stays outside the sheet, on one face, so the crossing itself is easier than the barrier. In r²SCAN+rVV10 the cell's moment is 2 μB at the upper landing and 4 at the top, so the barrier assumes that the spin changes freely on the way.", "r²SCAN+rVV10": 1.67, "HSE06+rVV10": 1.82, "rev-vdW-DF2": 1.82, "RPBE": 1.81}, {"member": "a six-atom hole (one ring) whose 6 rim atoms each carry one H", "note": "A trap lies on the path, out of which the atom has to climb about 2.3 eV in r²SCAN+rVV10, more than the barrier from above.", "r²SCAN+rVV10": 0.65, "HSE06+rVV10": 0.85, "rev-vdW-DF2": 0.62, "RPBE": 0.75}], "agreement": {"margin": 0.1, "all methods": {"on_each_member's_sign": {"agree": 15, "disagree": 0}, "on_each_pair's_order": {"agree": 92, "disagree": 4, "too_close_to_tell": 9}}, "HSE06+rVV10 against r²SCAN+rVV10": {"on_each_member's_sign": {"agree": 15, "disagree": 0}, "on_each_pair's_order": {"agree": 100, "disagree": 0, "too_close_to_tell": 5}, "mean_difference": 0.117, "mean_absolute_difference_as_percent_of_the_mean_size": 7.5, "mean_absolute_difference_in_changes_between_members_as_percent_of_their_mean_size": 10.5}, "rev-vdW-DF2 against r²SCAN+rVV10": {"on_each_member's_sign": {"agree": 15, "disagree": 0}, "on_each_pair's_order": {"agree": 96, "disagree": 1, "too_close_to_tell": 8}, "mean_difference": -0.0553, "mean_absolute_difference_as_percent_of_the_mean_size": 9.4, "mean_absolute_difference_in_changes_between_members_as_percent_of_their_mean_size": 16.8}, "RPBE against r²SCAN+rVV10": {"on_each_member's_sign": {"agree": 15, "disagree": 0}, "on_each_pair's_order": {"agree": 95, "disagree": 2, "too_close_to_tell": 8}, "mean_difference": 0.0153, "mean_absolute_difference_as_percent_of_the_mean_size": 9.4, "mean_absolute_difference_in_changes_between_members_as_percent_of_their_mean_size": 16.2}}}, {"quantity": "the atom's binding energy in the deepest minimum that was found at the opening with the sheet's atoms in their places, from the free atom (positive where it binds), in eV", "methods_and_checks": ["Plane-wave PAW DFT in our DFT code, on a neutral, free-standing sheet. r²SCAN+rVV10 (in TaS₂ and NbS₂, rev-vdW-DF2) relaxed the minima and paths, which the learned potential PET-MAD-S 1.6 proposed, and the other functionals are single points at its structures. The barriers are unchecked, as we found no measured one for a metal's passage through a known opening. Against related measurements, mostly on supported sheets or bulk crystals, r²SCAN+rVV10 missed two of our marks. Taking a top under the free atom's energy plus 0.3 eV as passable, it gave 4 of 5 reported outcomes (3 of them inferred with DFT's help), but not the only one that was blocked, Au at bilayer silica. For K on graphene it gave a binding 46% (0.46 eV) stronger, and a height just over 7% lower, than those on graphite, against marks of 25% and 7%. It met our marks on 6 bond lengths in graphene's holes (1.2% off on average; 4 are EXAFS fits of N-doped carbon powders) and on adatoms' sites and magnetism (5 of 6 right, but not Co's site). The search can miss a lower path or minimum. A second one, with other random starts and twice the effort, moved 5 of 58 random cases' barriers by over 0.1 eV: one down by 0.4 eV (53%), and four up by 8 to 14%. Another learned potential led DFT to a barrier over 0.1 eV lower in 2 of 27 (by 4 to 5%), and to such a deeper minimum in 1 of 28 (by 7% of its binding). Cells about twice as large moved 10 barriers by 0.05 eV on average (1.5% of their mean, but 45% of the smallest), and their binding energies by up to 7%, though the cases that depend most on the k-mesh weren't among them. In 4 cases VASP, on the same structures, differed by up to 0.02 eV in the barrier (at most 8%) and up to 0.13 eV in the binding energy (29% of that one)."], "members": [{"member": "a 21.8° tilt boundary of pentagons and heptagons", "r²SCAN+rVV10": 1.17, "HSE06+rVV10": 1.19, "rev-vdW-DF2": 1.4, "RPBE": 0.62}, {"member": "a Stone–Wales defect", "note": "In its deepest minimum the guest has opened a bond of the sheet, and pushed one C 1.9 Å from its site. That minimum still counts, as each atom keeps at least half of its bonds.", "HSE06+rVV10": 2.91, "rev-vdW-DF2": 3.66, "RPBE": 2.64}, {"member": "no defect", "r²SCAN+rVV10": 0.59, "HSE06+rVV10": 0.55, "rev-vdW-DF2": 0.68, "RPBE": 0.05}, {"member": "a single C vacancy", "r²SCAN+rVV10": 8.42, "HSE06+rVV10": 8.56, "rev-vdW-DF2": 8.82, "RPBE": 7.81}, {"member": "a single C vacancy whose 3 rim atoms are replaced by N", "note": "In r²SCAN+rVV10 a minimum with an atom of the sheet out of its place lies 1.03 eV deeper. In its deepest minimum the guest has opened a bond of the sheet, and pushed one N 2.0 Å from its site. That minimum still counts, as each atom keeps at least half of its bonds.", "r²SCAN+rVV10": 5.88, "HSE06+rVV10": 5.61, "rev-vdW-DF2": 6.49, "RPBE": 5.33}, {"member": "a divacancy", "r²SCAN+rVV10": 8.51, "HSE06+rVV10": 8.57, "rev-vdW-DF2": 8.56, "RPBE": 7.19}, {"member": "a divacancy rebuilt as three pentagons and three heptagons", "r²SCAN+rVV10": 2.97, "HSE06+rVV10": 3.02, "rev-vdW-DF2": 3.33, "RPBE": 2.12}, {"member": "a divacancy whose 4 rim atoms are replaced by N", "r²SCAN+rVV10": 7.61, "HSE06+rVV10": 7.58, "rev-vdW-DF2": 7.87, "RPBE": 6.52}, {"member": "a divacancy whose 4 rim atoms are replaced by N and O in turn", "note": "In r²SCAN+rVV10 a minimum with an atom of the sheet out of its place lies 2.09 eV deeper. In its deepest minimum the guest has opened a bond of the sheet, and pushed one O 1.5 Å from its site. That minimum still counts, as each atom keeps at least half of its bonds.", "r²SCAN+rVV10": 5.66, "HSE06+rVV10": 5.44, "rev-vdW-DF2": 6.05, "RPBE": 4.81}, {"member": "a divacancy whose 4 rim atoms are replaced by O", "note": "In r²SCAN+rVV10 a minimum with an atom of the sheet out of its place lies 2.68 eV deeper. In its deepest minimum the guest has opened a bond of the sheet, and pushed one O 1.8 Å from its site. That minimum still counts, as each atom keeps at least half of its bonds.", "r²SCAN+rVV10": 3.77, "HSE06+rVV10": 3.45, "rev-vdW-DF2": 4.08, "RPBE": 3.18}, {"member": "a divacancy whose 4 rim atoms each carry one H", "note": "In r²SCAN+rVV10 a minimum with an atom of the sheet out of its place lies 3.72 eV deeper.", "r²SCAN+rVV10": 0.76, "HSE06+rVV10": 0.82, "rev-vdW-DF2": 1.0, "RPBE": 0.32}, {"member": "a trivacancy", "note": "The finer k-mesh moved r²SCAN+rVV10's barrier from 0.16 to 0.22 eV, so it probably depends on the cell's size too.", "r²SCAN+rVV10": 9.79, "HSE06+rVV10": 9.96, "rev-vdW-DF2": 9.93, "RPBE": 8.58}, {"member": "a four-atom hole (one C and its three neighbours)", "r²SCAN+rVV10": 6.61, "HSE06+rVV10": 6.69, "rev-vdW-DF2": 6.54, "RPBE": 5.16}, {"member": "a four-atom hole (one C and its three neighbours) whose 6 rim atoms each carry one H", "note": "In r²SCAN+rVV10 a minimum with an atom of the sheet out of its place lies 1.65 eV deeper.", "r²SCAN+rVV10": 2.38, "HSE06+rVV10": 2.47, "rev-vdW-DF2": 2.83, "RPBE": 1.91}, {"member": "a six-atom hole (one ring)", "r²SCAN+rVV10": 8.79, "HSE06+rVV10": 8.92, "rev-vdW-DF2": 10.04, "RPBE": 9.15}, {"member": "a six-atom hole (one ring) whose 6 rim atoms are replaced by N", "r²SCAN+rVV10": 5.82, "HSE06+rVV10": 5.62, "rev-vdW-DF2": 6.03, "RPBE": 5.09}, {"member": "a six-atom hole (one ring) whose 6 rim atoms are replaced by O", "r²SCAN+rVV10": 0.92, "HSE06+rVV10": 0.91, "rev-vdW-DF2": 1.15, "RPBE": 0.5}, {"member": "a six-atom hole (one ring) whose 6 rim atoms each carry one F", "note": "In r²SCAN+rVV10 a minimum with an atom of the sheet out of its place lies 6.13 eV deeper.", "r²SCAN+rVV10": 1.86, "HSE06+rVV10": 1.68, "rev-vdW-DF2": 2.33, "RPBE": 1.47}, {"member": "a six-atom hole (one ring) whose 6 rim atoms each carry one H", "note": "In r²SCAN+rVV10 a minimum with an atom of the sheet out of its place lies 1.65 eV deeper.", "r²SCAN+rVV10": 1.37, "HSE06+rVV10": 1.36, "rev-vdW-DF2": 1.61, "RPBE": 0.9}]}]}